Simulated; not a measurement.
{"formula": "Li6Nb2O7", "space_group": "P-1", "property": "spin–orbit splittings at the band edges", "method": {"name": "r²SCAN with spin–orbit coupling", "program": "dft", "known_error": "In our tests on 11 semiconductors with no atom heavier than tellurium, r²SCAN's split-off energies were typically 5% under the measured ones (in Carrier and Wei, arXiv:cond-mat/0403409), while its gaps are usually too narrow, and its spin splittings have had only one test against measurement (Sakano et al., arXiv:1205.3005)."}, "notes": ["The bands, and so the gap, were made self-consistent with spin–orbit coupling, with no atom moved.", "The crystal has an inversion, which with time reversal keeps every level twofold, so no band's spins are split.", "Coordinates of k are in the reciprocal axes of the conventional cell."], "caution": "The crystal's structure or ground state is in some doubt; see the notes after the results.", "structure": {"cell": {"a": 5.154, "b": 5.253, "c": 5.937, "alpha": 85.35, "beta": 70.21, "gamma": 76.77}, "sites": [["Li", "2i", 0.2507, 0.5789, 0.4518], ["Li", "2i", 0.2565, 0.1155, 0.1548], ["Li", "2i", 0.3135, 0.1348, 0.688], ["Nb", "2i", 0.2732, 0.6286, 0.9397], ["O", "1a", 0, 0, 0], ["O", "2i", 0.0015, 0.4837, 0.2298], ["O", "2i", 0.4698, 0.7561, 0.1458], ["O", "2i", 0.4877, 0.7522, 0.6389]], "relaxed_in": "r²SCAN", "starting_structure": "a calculated one from the Open Quantum Materials Database"}, "values": {"r²SCAN_gap_without_the_coupling_eV": 0.43, "r²SCAN_gap_with_the_coupling_eV": 0.43, "valence_top_at": "zone-boundary point k = (0, 0.5, 0)", "conduction_bottom_at": "zone-boundary point k = (0.5, 0, 0)", "valence_spin_splitting_meV": 0, "valence_spin_splitting_coefficient_α_eV_Å": 0, "conduction_spin_splitting_meV": 0, "conduction_spin_splitting_coefficient_α_eV_Å": 0}, "ground_state": {"method": "r²SCAN", "program": "dft", "energy_above_hull_meV_per_atom": 66, "magnetic_order": "none"}, "notes_on_the_results": {"notes": ["Without the coupling, neither edge is a threefold level that lies clear of the other bands, so no split-off energy is given.", "The remaining notes are on the crystal's structure and ground state.", "In r²SCAN, a gap as narrow as this crystal's is often half the real one, or less."]}, "run_times": {"this_property": ["r²SCAN+SOC single point with band energies (15 atoms, 120 k-points, with a search for the band edges over many further k-points): 12 s on 16 vCPUs (AMD EPYC)."]}}